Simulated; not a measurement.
{"formula": "La2FeAgN", "space_group": "P4/mmm", "property": "orbital make-up of the electronic states", "method": {"name": "r²SCAN, with Löwdin's projections of the states", "program": "our DFT code", "known_error": "In our tests on 61 crystals, our DFT code and VASP agreed within 0.05 eV on a centre and 1 point on a share nine times in ten, but another choice of orbitals often changes a share by 10 to 60% of itself, and typically moves a centre by 0.1 eV, or by 0.3 for an early metal's d and 0.7 for a metal's p."}, "notes": ["Our DFT code projects the states on free atoms' orbitals, made orthogonal by Löwdin's method, and our own script averages over energy, so counts and shares are approximate.", "A shell's centre is the mean energy of the middle 80% of its filled states, over all its element's atoms, and its marks are the means around their 10% and 90% points. Its count includes its share of the bonds, so a formally empty shell has one too.", "What a shell has below the lowest energy that is counted, as in the 2s bands of N, O and F, is left out, so its count can be short.", "Energies are from the Fermi level, and states are counted down to −12 eV. A shell may have gaps between its marks, so its centre is a mean and needn't be a level. Weight in a distant band can pull a mark far out, and the centre too.", "Densities of states are of both spins, and are converged to about 5%, except beside narrow peaks and in dips. Those at the Fermi level are averaged over about 0.1 eV, so beside a steep edge they take in its tail.", "The rest of the states lies in shells that aren't named, such as most elements' outer s, or in no orbital, as between the atoms. Most metals' empty p shells aren't projected on, so their neighbours' counts and shares take in part of that weight.", "The d shell of La is wide enough to take in part of the neighbours' states, so its weight in the filled states and at the Fermi level can be too high.", "The f shell of La is empty in the free atom, so its count is mixed in from other states, and its weight in the filled states and at the Fermi level depends much on the projection.", "The remaining notes are on the crystal's structure and ground state.", "r²SCAN can give a metal moments that are too large, or that the real one lacks, and can choose the wrong order.", "r²SCAN puts the magnetic metals Cr, Fe and Co too low in energy beside many of their compounds, so this crystal's energy above the hull may be too high."], "values": {"filled_shells": {"La 5d": {"electrons_per_atom": 2.1, "centre_eV": -2.08, "lower_mark_eV": -5.1, "upper_mark_eV": -0.2}, "La 4f": {"electrons_per_atom": 0.2, "centre_eV": -2.06, "lower_mark_eV": -5.1, "upper_mark_eV": -0.2}, "Fe 3d": {"electrons_per_atom": 6.5, "centre_eV": -2.69, "lower_mark_eV": -5.1, "upper_mark_eV": -0.9}, "Ag 4d": {"electrons_per_atom": 9.7, "centre_eV": -5.24, "lower_mark_eV": -5.4, "upper_mark_eV": -5.0}, "N 2p": {"electrons_per_atom": 4.1, "centre_eV": -4.25, "lower_mark_eV": -6.1, "upper_mark_eV": -2.2}}, "states_at_the_fermi_level_per_eV_per_atom": 0.67, "mean_states_per_eV_per_atom_in_ranges_from_the_fermi_level": {"−1.5 to 0 eV": 0.53, "−0.3 to 0 eV": 0.67, "0 to 0.3 eV": 0.62, "0 to 1.5 eV": 0.88}, "shares_at_the_fermi_level_percent": {"La 5d": 54, "Fe 3d": 13, "La 4f": 7, "Ag 4d": 2, "N 2p": 2, "the rest": 22}, "states_at_the_fermi_level_per_eV_per_atom_of_its_element": {"La 5d": 0.91, "La 4f": 0.12, "Fe 3d": 0.44, "Ag 4d": 0.075, "N 2p": 0.057}}, "structure": {"cell": {"a": 5.343, "c": 3.691}, "sites": [["La", "2e", 0, 0.5, 0.5], ["Fe", "1a", 0, 0, 0], ["Ag", "1c", 0.5, 0.5, 0], ["N", "1b", 0, 0, 0.5]], "relaxed_in": "r²SCAN", "starting_structure": "a calculated one from the Alexandria database"}, "ground_state": {"method": "r²SCAN", "program": "our DFT code", "energy_above_hull_meV_per_atom": 71, "magnetic_order": "antiferromagnetic"}, "notes_on_the_results": {"notes": ["Within 1.5 eV of the Fermi level the density of states, per eV and atom and averaged over about 0.1 eV, is highest (1.55) at +1.40 eV. Within 1.5 eV of the Fermi level it is lowest (0.14) at the lower end of that range."]}, "run_times": {"this_property": ["Our DFT code, r²SCAN single point with density of states (10 atoms, 245 k-points, 1,296-point k-mesh for the density of states, spin-polarised): 26 s on 16 vCPUs (AMD EPYC)."]}}